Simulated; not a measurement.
{"formula": "Li2ZnSnSe4", "space_group": "Pc", "property": "point defect", "of": {"defect": "N on Se's site", "site": ["Se", "2a", 0.1166, 0.1822, 0.4982]}, "method": {"name": "r²SCAN supercell at one k-point, searched from several starting structures in PBEsol, corrected for its size, and set against HSE06's band edges", "program": "VASP 6.6.1, with our DFT code for the band edges and the permittivity, and pydefect 0.10.1 for the correction", "known_error": "Twenty-four acceptors' levels were 0.26 eV from measured ones on average, and mostly too deep, and localised holes were up to 0.8 eV too deep; formation energies were 0.5 eV off for Schottky and Frenkel pairs, nearly all in halides, and a like calculation of neutral oxygen vacancies was 0.8 eV off."}, "notes": ["N₂ is taken as no richer than at 1000 K and 1 bar, and all else is at 0 K.", "The remaining notes are on the crystal's structure and ground state.", "The gap in r²SCAN is typically 20 to 30% too narrow, by our tests."], "caution": "Some of these results are doubtful; see the notes after them.", "values": {"host_band_gap_eV": 2.57, "stable_charges": [0, -1], "further_charges_may_be_stable": true, "transition_levels": [{"charges": "0/-1", "above_valence_band_eV": 0.88, "below_conduction_band_eV": 1.69, "kind": "hole localised at the defect"}], "formation_energy_with_fermi_level_at_valence_band_top_eV": {"+1": 3.9, "0": 3.37, "-1": 4.25}, "formation_energy_with_fermi_level_in_mid_gap_eV": 2.96, "growth_for_these_energies": {"favours_the_defect": "most", "chemical_potentials_from_elements_at_0_K_eV": {"N": -1.03, "Se": -0.7}, "in_equilibrium_with": ["N₂ gas at 1000 K and 1 bar", "solid ZnSe from the Materials Project", "solid Li₂Se from the Materials Project", "solid SnSe from the Materials Project"]}, "unpaired_electrons": {"0": 1, "-1": 0}, "capture_of_a_carrier": {"charge_before": 0, "captures": "electron", "zero_phonon_line_eV": 1.69, "relaxation_energy_eV": 0.46, "mean_phonon_energy_meV": 35, "huang_rhys_factor": 13.1, "classical_barrier_to_nonradiative_capture_eV": 0.84, "emission_peak_if_radiative_eV": 1.24, "emission_width_at_300_K_eV": 0.39}}, "structure": {"cell": {"a": 6.732, "b": 7.068, "c": 10.738, "beta": 128.78}, "sites": [["Li", "2a", 0, 0.1598, 0], ["Li", "2a", 0.2534, 0.335, 0.755], ["Zn", "2a", 0.7475, 0.3249, 0.2509], ["Sn", "2a", 0.4995, 0.1729, 0.5028], ["Se", "2a", 0.1166, 0.1822, 0.4982], ["Se", "2a", 0.382, 0.3277, 0.2515], ["Se", "2a", 0.6275, 0.1673, 0.0086], ["Se", "2a", 0.8689, 0.3455, 0.7507]], "relaxed_in": "r²SCAN", "starting_structure": "a measured one from the Crystallography Open Database"}, "ground_state": {"method": "r²SCAN", "program": "our DFT code", "energy_above_hull_meV_per_atom": 0, "magnetic_order": "none"}, "notes_on_the_results": {"notes": ["Charges from +1 to −1 were calculated, in a supercell of 48 atoms whose images lie 9.8 Å apart. There, at one mean-value k-point, away from Γ, VASP relaxed twelve defect structures with PBEsol, and then, with r²SCAN, the best at each charge that the defect held. A relaxation stops, often at its first step in the second functional, once it is predicted to gain under 4 meV more in the first or 8 meV in the second, and that gain is counted. One that runs out of steps may have up to 50 meV left. The size correction (after Kumagai and Oba) uses a static permittivity of 7.5 to 8.3 by axis. Of three sites it is on the one that is lowest at a charge of −1, by 0.00 and 0.09 eV in PBEsol. Its other charges were started only there, and on another site its levels may differ. Of the four sites that Se has, only three were calculated.", "Aligned by the mean electrostatic potential, HSE06's valence-band top lies 0.31 eV below r²SCAN's, and its conduction-band bottom 0.19 eV above r²SCAN's, whose gap is 2.07 eV with the supercell's settings. These values leave out spin–orbit coupling, which narrows the ground state's gap by 0.10 eV. Unless it is said below, a deep level stays put while those edges move, so its depth changes by that edge's shift.", "At the level (0/−1) the hole is localised on a single N (one with 2 Li, 1 Sn and 1 Zn neighbours). Its energy is taken from the orbital that it empties, in the distorted cell with that orbital filled, since r²SCAN would spread it out, and moves with the valence-band top from r²SCAN to HSE06. It isn't known whether the defect can turn positive, since no starting structure put a second hole into the first one's distortion.", "At a charge of −1, it has 1 Zn at 1.93 Å, 2 Li at 2.01 Å and 1 Sn at 2.01 Å, where Se had 1 Zn at 2.45 Å, 2 Li at 2.54 Å and 1 Sn at 2.55 Å. At a charge of 0 the defect has the localised hole. 64% of its orbital is on one N. The N's bond to Zn, of 1.93 Å, lengthens by 0.06 Å, its 2 bonds to Li, of 2.01 Å, lengthen by 0.19 Å, and its bond to Sn, of 2.01 Å, lengthens by 0.07 Å.", "At a charge of +1 it or the atoms near it can rearrange, but the best such structure that was found misses being stable by 0.53 eV where it comes nearest: it has 1 Zn at 1.96 Å, 1 Se at 1.97 Å, 1 Li at 2.15 Å and 1 Sn at 2.18 Å, where Se had 1 Zn at 2.45 Å, 2 Li at 2.54 Å and 1 Sn at 2.55 Å (of which 1 Li is now 4.64 Å away), and lies 1.4 Å off the site, and one Se atom has moved 0.9 Å towards the defect's site.", "At a charge of 0 the defect can capture an electron from the conduction-band bottom, which frees 1.69 eV. The atoms then move, by 2.6 amu^½ Å in mass-weighted distance, and give 0.46 eV to phonons, so the emission peaks at 1.24 eV. Of that relaxation, 0.11 eV is the correction for the cell's size, mostly for the ions' polarisation beyond it. The motion and its forces are only those within the cell. By the forces that set off that motion, the phonons' mean energy is 35 meV, and so the Huang–Rhys factor is 13. That makes the band 0.30 eV wide at half its height in the cold, and 0.39 eV at 300 K. The two states' parabolas cross 0.84 eV up, which is the classical barrier to capture without light. Any error in HSE06's gap passes into these energies. Stiff modes rule the phonons' mean energy, so the Huang–Rhys factor is a lower bound. In our tests in GaN, this method's emission peaks were 0.15 to 0.9 eV too low.", "Only the nearest neighbours are listed, so longer bonds may be left out. HSE06 often makes so wide a gap too narrow, by a few tenths of an eV or, in the widest, by over 2 eV, so levels may lie further from one edge or both than is given, and one just inside the true gap may be missed. The edges' error also passes into the formation energies of charged states, and of those with a shallow or localised carrier."]}, "run_times": {"this_property": ["Our DFT code, r²SCAN single point (16 atoms, 36 k-points): 26 s on 4 vCPUs (Intel Xeon).", "Our DFT code, HSE06 single point with band energies (16 atoms, 36 k-points, bands at 3 k-points): 4.6 min on 16 vCPUs (Intel Xeon).", "Our DFT code, r²SCAN single point with band energies (16 atoms, 54 k-points, bands at 4 k-points): 28 s on 4 vCPUs (Intel Xeon).", "Our DFT code, r²SCAN DFPT Γ-point phonons, permittivity and Born charges with their ground state (16 atoms, 36 k-points, further k-points of its own for the field's response): 2.0 min on 16 vCPUs (AMD EPYC).", "pydefect, finite-size charge corrections, 18 runs: 2 to 4 s each on 4 vCPUs (AMD EPYC), summing to 44 s.", "Its runs, timed or not, include those on the perfect crystal, and any on an element, but not those behind its hull of competing phases."]}}